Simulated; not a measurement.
{"formula": "La2RhIr4Ge3", "space_group": "P-4m2", "property": "Bader charges", "method": {"name": "r²SCAN, with Bader's analysis of the density", "program": "our DFT code", "known_error": "In our tests on over 100 crystals, our DFT code's and VASP's mean charges of an element differed by 0.01 e in the median, and by about 0.3 e at most, in perchlorates, where our DFT code's match a calculation with all the electrons."}, "notes": ["Sites are numbered by element in the order of the structure's list, and are given only where an element's atoms differ by 0.05 e or more.", "A Bader charge is not an oxidation state: in a salt it's usually smaller, and in an alloy it also counts how the atoms share the space.", "Our own script averages the atoms' charges, and gives any maximum of the density on a bond between two like atoms of a non-metal or metalloid to those atoms.", "Electrons between the atoms, as in an electride, count as an atom's unless the density has a maximum there.", "The values leave out spin–orbit coupling."], "values": {"mean_charges_e": {"La": 1.65, "Rh": -0.24, "Ir": -0.97, "Ge": 0.27}, "charges_of_unlike_sites_e": {"Ir1": -0.88, "Ir2": -0.86, "Ir3": -1.08}, "mean_basin_volumes_Å3": {"La": 20.0, "Rh": 17.0, "Ir": 21.5, "Ge": 14.6}}, "structure": {"cell": {"a": 4.246, "c": 10.362}, "sites": [["La", "2g", 0, 0.5, 0.2498], ["Rh", "1a", 0, 0, 0], ["Ir", "1c", 0.5, 0.5, 0.5], ["Ir", "1d", 0, 0, 0.5], ["Ir", "2g", 0, 0.5, 0.8663], ["Ge", "1b", 0.5, 0.5, 0], ["Ge", "2g", 0, 0.5, 0.6283]], "relaxed_in": "r²SCAN", "starting_structure": "a calculated one from the Alexandria database"}, "ground_state": {"method": "r²SCAN", "program": "our DFT code", "energy_above_hull_meV_per_atom": 69, "magnetic_order": "none"}, "run_times": {"this_property": ["Our DFT code, r²SCAN single point with Bader charges (10 atoms, 486 k-points): 72 s on 4 vCPUs (AMD EPYC)."]}}